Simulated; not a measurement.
{"formula": "Y3PdO6", "space_group": "R-3", "property": "relaxed structure and formation energy", "method": {"name": "r²SCAN", "program": "dft", "known_error": "On oxides and halides in our tests, it missed measured formation enthalpies by 0.07 eV per atom and volumes by 1% on average. Its competing phases and elements may have used any of our builds. Put on one zero, their energies agreed within 0.13 meV per atom in nine of ten, but about one magnetic run in fifty ended in another state."}, "notes": ["A learned potential took the relaxation's first steps, and DFT finished it. No distortion of lower symmetry was looked for, except any that an order of spins or orbitals brings, so the crystal may be unstable against one.", "The hull is built from a list of measured and predicted phases of these elements, in the same method. Most of those were relaxed by a learned potential and then loosely by DFT, which in a few left the potential's cell as it was.", "In our tests the cohesive energies of 22 transition metals missed by 0.4 eV per atom on average, and a compound carries its elements' errors in proportion.", "A label such as Pd1 counts that element's sites, in the structure's order.", "The formation energy is relative to hcp Y (ferromagnetic in r²SCAN, unlike the real metal; the moments lower that metal by about 40 meV per Y atom), fcc Pd (ferromagnetic in r²SCAN, unlike the real metal; the moments lower that metal by about 10 meV per Pd atom) and O₂ molecules.", "Our list of phases has no other structure of this formula, so none was compared.", "Its gap is called direct or indirect in the zone of the magnetic cell, which is twice as large as the crystal's primitive cell and folds its bands.", "r²SCAN can choose the wrong magnetic order, or give one to a crystal that really has none."], "caution": "Some of these results are doubtful; see the notes after them.", "values": {"formation_energy_eV_per_atom": -2.987, "energy_above_hull_meV_per_atom": 87, "cohesive_energy_eV_per_atom": 6.34, "band_gap_eV": 1.22, "gap_is_direct": true, "least_direct_gap_eV": 1.22, "density_g_per_cm3": 5.5, "volume_Å3_per_atom": 14.15, "magnetic_order": "antiferromagnetic", "kind_of_order_is_decided_in_this_method": false, "net_moment_μB_per_formula_unit": 0.0, "dimensions_of_bonding": 3, "is_polar": false, "nearest_neighbours_Å": {"Pd–O": 2.03, "Y–O": 2.19}, "neighbours": {"Y": "6 O at 2.19 to 2.34 Å", "Pd1": "6 O at 2.03 Å [PdO₆ octahedron, angles 86 to 94°]", "Pd2": "6 O at 2.29 Å [PdO₆ octahedron, angles 79 to 101°]", "O1": "3 Y (1 at 2.19, 1 at 2.22 and 1 at 2.27 Å) and 1 Pd at 2.29 Å", "O2": "1 Pd at 2.03 Å and 3 Y (1 at 2.30, 1 at 2.31 and 1 at 2.34 Å)"}, "shortest_distances_of_other_pairs_Å": {"Y–Pd": 3.24, "Y–Y": 3.45}, "lowest_mixture_of_other_formulas": [{"formula": "Y2O3", "space_group": "Ia-3", "share_of_atoms": 0.583, "formation_energy_eV_per_atom": -3.871, "structure_is_from": "the Materials Project"}, {"formula": "YPd2O4", "space_group": "I4_1/a", "share_of_atoms": 0.233, "formation_energy_eV_per_atom": -1.806, "structure_is_from": "the Materials Project"}, {"formula": "Y2Pd2O7", "space_group": "Fd-3m", "share_of_atoms": 0.183, "formation_energy_eV_per_atom": -2.147, "structure_is_from": "Alexandria"}], "energy_above_that_mixture_meV_per_atom": 87}, "structure": {"cell": {"a": 9.504, "c": 10.855}, "sites": [["Y", "18f", 0.044, 0.268, 0.2044], ["Pd", "3a", 0, 0, 0], ["Pd", "3b", 0, 0, 0.5], ["O", "18f", 0.0286, 0.2272, 0.4039], ["O", "18f", 0.0291, 0.1804, 0.8845]], "relaxed_in": "r²SCAN", "before_relaxation": {"source": "a calculated one from the Alexandria database", "space_group": "R-3", "cell": {"a": 9.597, "c": 10.985}, "sites": [["Y", "18f", 0.044, 0.2677, 0.2048], ["Pd", "3a", 0, 0, 0], ["Pd", "3b", 0, 0, 0.5], ["O", "18f", 0.0285, 0.2283, 0.4043], ["O", "18f", 0.0291, 0.1806, 0.8827]]}}, "notes_on_the_results": {"notes": ["The lowest orders that were compared lie within 1 meV per magnetic atom of each other, so in this method the crystal would order only below about 10 K, if at all, unless other pairs of spins couple more strongly.", "Through its 6 O, Y shares edges with 4 Y and 2 Pd, and corners with 4 Y (Y–O–Y 126°) and 2 Pd. Through its 6 O, each Pd shares edges with 6 Y, and corners with 6 Y.", "The magnetic order is undecided, since the lowest states are too close to rank with confidence.", "The gap depends on the order: in r²SCAN and on the same k-points, another state, with a net moment of 1.0 μB per formula unit, has a gap that is 0.08 eV narrower.", "Without a U, the gap in r²SCAN of a compound with moments on an open d shell can be several times too narrow."]}, "run_times": {"relaxation_and_ground_state": ["The learned potential PET-MAD, first guess at the structure, which DFT may not use (20 atoms): 12 s on 4 vCPUs (AMD EPYC).", "r²SCAN single point, 5 runs (20 atoms): from 8 s (3×3×3 k-mesh, light settings) to 23 s (54 k-points, spin-polarised) on 4 vCPUs (AMD EPYC), summing to 63 s.", "r²SCAN single point, 5 runs (spin-polarised): from 9 s (40 atoms, 16 k-points, light settings) to 25 s (40 atoms, 4×4×4 k-mesh) on 16 vCPUs (AMD EPYC), summing to 75 s.", "r²SCAN relaxation (20 atoms, 81 k-points, spin-polarised, 7 steps): 19 s on 16 vCPUs (AMD EPYC).", "r²SCAN single point with band energies, 2 runs (40 atoms, 4×4×4 k-mesh, spin-polarised): 43 s (bands at 30 k-points) and 58 s (bands at 38 k-points) on 16 vCPUs (AMD EPYC).", "Together these used 57 vCPU-minutes."]}}